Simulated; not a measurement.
{"formula": "Ag4MnSb2S6", "space_group": "P2_1/c", "property": "dielectric response", "method": {"name": "r²SCAN finite displacements for the vibrations and the Born charges, by forces and Berry phases, and PBEsol+U (U = 3.9 eV on Mn) perturbation theory for the electronic permittivity, at 0 K, in its magnetic order", "program": "dft", "known_error": "In our tests on magnetic insulators, nearly all with a U, PBEsol's electronic permittivity on its own structures was typically 17% above the measured one (17 crystals, whose mean errors ran from 5 to 40%), and in CrN, where it stood in as it does here, both permittivities were about 35% above those of one measured film."}, "notes": ["The indices and the reflectance, at normal incidence, hold well below the gap and above the vibrations, and the polarisability is by Clausius and Mossotti's relation. A single permittivity is a mean over directions, and the single index and the reflectance follow from the mean electronic permittivity. The principal indices are listed lowest first, and the birefringence is their spread.", "Tensors have x along a and y in the plane of a and b, and a Born tensor is that of the atom at its site's listed position, with a row for each direction of the field. An element's sites are numbered in the structure's order.", "The listed frequencies are harmonic, at Γ and transverse, with each degenerate set given once. Stability away from Γ wasn't calculated.", "The values leave out spin–orbit coupling.", "The remaining notes are on the crystal's structure and ground state.", "r²SCAN can choose the wrong magnetic order, or give one to a crystal that really has none."], "caution": "Some of these results are doubtful; see the notes after them.", "structure": {"cell": {"a": 6.667, "b": 8.03, "c": 12.294, "beta": 120.91}, "sites": [["Ag", "4e", 0.2491, 0.2009, 0.3198], ["Ag", "4e", 0.2595, 0.5336, 0.022], ["Mn", "2a", 0, 0, 0], ["Sb", "4e", 0.3436, 0.6548, 0.3116], ["S", "4e", 0.101, 0.592, 0.7236], ["S", "4e", 0.2591, 0.2374, 0.6039], ["S", "4e", 0.3463, 0.6747, 0.514]], "relaxed_in": "r²SCAN", "starting_structure": "a measured one from the Crystallography Open Database"}, "values": {"static_permittivity": 17.1, "electronic_permittivity": 9.99, "ionic_permittivity": 7.09, "refractive_index": 3.16, "principal_refractive_indices": [3.133, 3.162, 3.186], "birefringence": 0.053, "reflectance_below_the_gap": 0.27, "electronic_polarisability_Å3_per_formula_unit": 50.5, "static_permittivity_tensor": [[16.7, 0, 0.2], [0, 16.2, 0], [0.2, 0, 18.3]], "electronic_permittivity_tensor": [[9.86, 0, 0.08], [0, 10.2, 0], [0.08, 0, 9.95]], "born_charges_e": [{"site": "Ag1", "mean": 1.13, "tensor": [[1.05, -0.1, -0.14], [-0.09, 1.14, 0.06], [-0.07, 0.02, 1.2]]}, {"site": "Ag2", "mean": 0.86, "tensor": [[0.69, 0.04, 0.06], [-0.02, 0.96, -0.19], [-0.07, -0.27, 0.92]]}, {"site": "Mn", "mean": 2.89, "tensor": [[2.94, 0.23, 0.26], [-0.03, 2.78, -0.16], [-0.36, 0.13, 2.93]]}, {"site": "Sb", "mean": 3.02, "tensor": [[3.39, -0.27, 0.27], [-0.05, 2.9, -0.92], [0.41, -0.71, 2.78]]}, {"site": "S1", "mean": -2.34, "tensor": [[-1.89, -0.52, -0.28], [-0.54, -2.94, -0.76], [-0.31, -0.87, -2.21]]}, {"site": "S2", "mean": -2.03, "tensor": [[-2.6, -0.37, -0.52], [-0.18, -1.73, -0.01], [-0.28, -0.13, -1.77]]}, {"site": "S3", "mean": -2.08, "tensor": [[-2.11, 0.01, 0.49], [-0.23, -1.73, 0.26], [0.49, 0.1, -2.39]]}], "infrared_active_frequencies_cm-1": [35, 35, 42, 44, 48, 52, 52, 56, 64, 70, 73, 75, 75, 95, 102, 112, 124, 127, 129, 137, 150, 173, 177, 179, 190, 202, 211, 224, 228, 253, 257, 273, 285, 292, 296, 307, 315, 334, 338], "permittivity_that_each_adds": [0.0, 0.94, 0.12, 0.43, 0.01, 0.1, 0.01, 0.12, 0.0, 0.05, 0.06, 0.14, 0.05, 0.07, 0.02, 0.07, 0.15, 0.58, 0.01, 0.11, 0.06, 1.05, 0.16, 0.69, 0.08, 0.34, 0.0, 0.01, 0.16, 0.25, 0.03, 0.37, 0.18, 0.1, 0.23, 0.24, 0.03, 0.07, 0.02], "other_optical_frequencies_cm-1": [32, 33, 38, 39, 39, 46, 51, 54, 61, 62, 65, 66, 91, 94, 98, 103, 107, 111, 155, 167, 178, 178, 193, 209, 213, 215, 269, 270, 276, 280, 300, 307, 314, 315, 324, 342], "highest_polar_longitudinal_frequency_cm-1": 340}, "ground_state": {"method": "r²SCAN", "program": "dft", "energy_above_hull_meV_per_atom": 17, "magnetic_order": "antiferromagnetic"}, "notes_on_the_results": {"notes": ["Those differ slightly, which adds to the error of any difference between the runs, and can by itself fail a check.", "Perturbation theory here doesn't take r²SCAN with spin, so the electronic permittivity is PBEsol+U's, on the same structure. HSE06 gave no electronic permittivity. The response to a field didn't converge with the k-points of our usual mesh, and no finer one was run. So PBEsol stood in for HSE06, with a U of 3.9 eV on Mn. In our tests PBEsol+U's value was 8 to 34% above HSE06's in seven magnets, and 81% in one with a narrow gap, so it doesn't compare well with another crystal's in HSE06.", "Of the 7.09 that the ions add to the mean permittivity, 1.05 comes from the vibration at 173 cm⁻¹ (kinetic energy 70% S and 24% Mn), 0.94 from that at 35 cm⁻¹ (74% Ag) and 0.69 from that at 179 cm⁻¹ (75% S and 11% Mn). The polar vibrations' mean frequency, weighted by what each adds and taken over inverse squares, is 72 cm⁻¹.", "The lowest optical vibration's kinetic energy is 96% Ag, and the highest one's 90% S.", "With so narrow a gap the electronic permittivity can be far off.", "The structure's symmetry forbids piezoelectricity.", "For comparison, the crystal was relaxed again and calculated wholly in PBEsol, with a U of 3.9 eV on Mn. Its volume there is 4.7% smaller. Its gap on the k-mesh is then 1.07 eV. That gives a mean electronic permittivity of 11.27 and a static one of 19.5, with the lowest vibration at 30 cm⁻¹. That relaxation, and any run in PBEsol with phonons or Berry phases, count in this record's times, but not in its values.", "A separate calculation in HSE06, on the structure that is given, and free to go on to a finer k-mesh, gave a mean electronic permittivity of 7.77.", "The remaining notes are on the crystal's structure and ground state.", "Without a U, the gap in r²SCAN of a compound with moments on an open d shell can be several times too narrow."]}, "run_times": {"this_property": ["r²SCAN finite-difference Γ-point phonons with their ground state (26 atoms, 36 k-points, spin-polarised): 31 min on 16 vCPUs (AMD EPYC).", "r²SCAN single point with Berry-phase polarisation, 40 runs (26 atoms, 60 k-points, spin-polarised): 39 to 86 s each on 16 vCPUs (AMD EPYC), summing to 43 min.", "HSE06 single point (26 atoms, 12 k-points, spin-polarised): 49 s on 16 vCPUs (AMD EPYC).", "HSE06 DFPT permittivity and Born charges with their ground state (26 atoms, 12 k-points, spin-polarised): 56 min on 32 vCPUs (AMD EPYC).", "PBEsol+U single point, 2 runs (26 atoms, spin-polarised): 15 s (24 k-points) and 50 s (72 k-points) on 16 vCPUs (AMD EPYC).", "PBEsol+U single point (26 atoms, 72 k-points, spin-polarised): 38 s on 16 vCPUs (AMD EPYC).", "PBEsol+U single point with band energies, 4 runs (26 atoms, 72 k-points, spin-polarised): from 44 s (bands at 30 k-points) to 89 s (bands at 80 k-points) on 16 vCPUs (AMD EPYC), summing to 4.2 min.", "PBEsol+U DFPT permittivity and Born charges with their ground state (26 atoms, 12 k-points, spin-polarised): 5.5 min on 16 vCPUs (AMD EPYC).", "PBEsol+U DFPT permittivity and Born charges with their ground state (26 atoms, 40 k-points, further k-points of its own for the field's response, spin-polarised): 4.5 min on 16 vCPUs (AMD EPYC).", "PBEsol+U relaxation (26 atoms, 24 k-points, spin-polarised, 8 steps): 34 s on 16 vCPUs (AMD EPYC).", "PBEsol+U single point with band energies, 3 runs (26 atoms, 72 k-points, spin-polarised): from 34 s (bands at 15 k-points) to 73 s (bands at 80 k-points) on 16 vCPUs (AMD EPYC), summing to 2.9 min.", "PBEsol+U DFPT Γ-point phonons, permittivity and Born charges with their ground state (26 atoms, 54 k-points, further k-points of its own for the field's response, spin-polarised): 15 min on 16 vCPUs (AMD EPYC).", "Together these used 59 vCPU-hours."]}}